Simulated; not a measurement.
{"material": "amorphous SiO₂/largely crystalline HfO₂ with an oxide layer of Nd", "family": "dipole layers between amorphous silica and largely crystalline hafnia", "design": {"dopant": "Nd", "codopant": null, "share": 50}, "added_cations_1e14_per_cm2": {"Nd": 7.26}, "method": "Learned potentials made this structure. NEP89 quenched the two films, and PET-MAD relaxed them, and then, with every mass set to 25 u, melted the middle of the stack at 5000 K, held it at 3200 K for 4.5 ps, cooled it to 1400 K in 9 ps and then to 100 K, and relaxed it. r²SCAN in our DFT code at 500 eV (PAW, Γ point, dipole correction) then relaxed it for up to 12 steps, towards 0.12 eV/Å. Atoms tagged 0 stayed where the potentials put them, and those tagged 2 moved as one body. The undoped stacks' and crystalline oxides' values were calculated beforehand in our DFT code, with the same PAW files. A threshold shift is the vacuum step of a blank, which is the same stack with a layer of HfO₂, less this stack's. The learned potential is poor for open 4f shells, so it melted La in place of Nd, and only the DFT relaxation tells the two apart. There Nd is trivalent, with its 4f electrons held in the core, so their levels are left out of the gap.", "check_against_measurements": "This method missed its check: for six elements, differences between mean shifts were 0.32 V off, where 0.25 was allowed and predicting no change gives 0.44. That supports a large change's direction, and not its size. The other quantities are unchecked. No measured shift was compared for Nd.", "limits": "There is no silicon channel, gate metal or fixed charge, and the layer was put at the interface by hand. The potentials have no explicit long-range electrostatics. PET-MAD's energies favour large dipoles more than r²SCAN's do, so it probably exaggerates differences between layers. The slab's free faces can set its gap. The melt's height is fixed by an assumed volume for each oxide, which the added thickness mostly repeats.", "note": "This is one small glass. Its step scatters from glass to glass by 0.6 to 1.2 V, depending on the layer, so only the mean of many is a prediction. A state's shares are as our DFT code divides it among the atoms, and another division would give other shares.", "caution": "Some of these results are doubtful; see the notes after them.", "zero_of_the_shifts": "The blank only adds HfO₂ to HfO₂, which should shift nothing, yet its vacuum step lies 0.26 ± 0.05 V from that of the stack with no layer, for an unknown cause. So the zero of these shifts is unsure by about that much, and those from the blank were mostly more negative than the measured ones.", "threshold_shift_of_all_cells_V": {"mean": -0.508, "standard_error": 0.069, "cells": 127, "mean_from_the_stack_with_no_layer": -0.242}, "r2SCAN": {"vacuum_step_hafnia_less_silica_eV": -1.67, "slab_gap_eV": 4.155, "highest_filled_state_shares": {"O": 0.95, "Si": 0.0, "Hf": 0.01, "Nd": 0.04}, "lowest_empty_state_shares": {"O": 0.4, "Si": 0.0, "Hf": 0.6, "Nd": 0.0}, "threshold_shift_V": 0.44, "largest_force_left_eV_per_angstrom": 0.107, "dopants": {"Nd": {"effective_coordination_number": 4.92, "oxygen_bond_angstrom": 2.358, "share_of_its_oxygens_on_Si": 0.46, "share_of_its_oxygens_on_Hf": 0.5}}, "Si_O_Si_bridges": 43, "oxygens_on_one_Si": 11, "O_O_bonds": 0}, "structure_from_the_learned_potentials": {"cell_angstrom": [10.5, 10.5, 30.0], "elements": "O Si O O Si Si O O O O O Si O Si O Si O O Si O O O O Si Si O Si O Si O Si O O O Si Si O O Si O O O Si O Si O Si Si Si O O O Si Si O O O Si O O O O O O O Si O O O O O O O O O Hf Hf O O O O O O O O Hf O O O O O O O Hf O O O O O O Hf Hf O O O O Hf O Hf Hf O O O Hf Hf O O O O Hf O O O Hf O Hf O O O Hf Hf Hf O Hf O Hf O Hf Hf Hf Hf O O Hf Nd Nd O O O Nd O O O O Nd O Nd O O Nd O O Nd Nd", "tags": "10000011001001100010110110111100101010111001000100110000111000100000101021221112222212211222121221111221111112211112122111212222222222111122111111111111111111111111", "positions_angstrom": [[8.494, 9.427, 9.901], [5.124, 1.172, 6.487], [5.323, 3.706, 8.825], [8.865, 1.651, 6.19], [7.66, 2.62, 6.709], [10.136, 1.412, 7.16], [5.21, 1.455, 12.868], [4.121, 0.582, 10.386], [8.237, 4.099, 6.456], [4.528, 6.225, 8.831], [7.885, 7.604, 11.682], [8.641, 9.618, 8.317], [7.549, 8.554, 5.465], [2.785, 9.522, 12.505], [2.657, 8.113, 13.233], [0.167, 6.698, 8.851], [8.772, 8.165, 7.615], [3.753, 8.69, 9.292], [3.044, 10.102, 9.705], [9.89, 0.076, 8.039], [0.293, 4.14, 10.361], [2.042, 0.193, 13.448], [0.75, 8.021, 8.055], [9.432, 6.976, 11.802], [9.146, 8.173, 14.459], [2.434, 0.303, 8.351], [7.297, 8.784, 10.76], [9.374, 5.482, 12.31], [1.839, 3.766, 10.763], [3.225, 4.364, 10.174], [5.025, 7.752, 8.876], [9.002, 6.321, 5.647], [6.162, 1.793, 10.558], [10.246, 2.674, 8.189], [2.022, 1.096, 14.847], [6.013, 2.256, 9.022], [8.585, 9.711, 14.372], [3.163, 4.462, 7.428], [10.498, 2.579, 9.823], [2.172, 4.083, 12.335], [6.662, 9.978, 11.64], [3.552, 1.296, 6.107], [1.809, 5.321, 7.126], [9.974, 8.008, 12.961], [9.44, 5.14, 6.675], [1.423, 5.681, 8.678], [2.34, 0.419, 6.741], [1.282, 3.669, 13.681], [8.935, 7.883, 6.006], [7.305, 10.165, 7.592], [2.074, 9.717, 11.005], [2.374, 2.641, 14.377], [4.047, 4.688, 8.82], [1.264, 8.144, 6.506], [5.156, 1.198, 8.125], [0.493, 4.634, 6.405], [6.184, 7.993, 9.935], [5.331, 0.566, 11.507], [9.504, 1.698, 10.67], [9.471, 5.82, 8.152], [0.996, 1.225, 6.335], [10.416, 8.448, 5.602], [10.495, 2.876, 13.168], [2.024, 6.709, 6.259], [6.22, 2.295, 5.997], [6.49, 9.203, 6.544], [7.465, 2.416, 8.313], [5.609, 8.139, 7.4], [10.231, 7.111, 10.366], [2.268, 9.375, 6.218], [1.607, 2.213, 10.267], [5.518, 10.246, 5.81], [4.512, 5.066, 24.485], [8.068, 3.081, 19.369], [6.997, 10.315, 22.717], [8.472, 3.316, 24.104], [9.534, 6.988, 20.47], [5.198, 8.545, 20.816], [0.466, 5.124, 20.857], [1.747, 3.312, 22.718], [4.514, 8.564, 24.481], [6.994, 3.317, 22.721], [9.719, 3.324, 22.517], [4.515, 1.565, 24.482], [3.243, 1.56, 20.429], [5.882, 5.066, 23.012], [4.472, 10.318, 22.524], [0.55, 8.58, 20.803], [0.518, 1.038, 15.405], [1.747, 6.812, 22.72], [2.072, 1.56, 24.532], [9.767, 1.568, 24.47], [8.413, 5.337, 20.42], [0.633, 5.063, 23.003], [3.128, 9.65, 19.036], [7.326, 8.567, 24.532], [2.071, 5.06, 24.533], [2.499, 8.473, 16.886], [1.004, 4.956, 14.558], [7.624, 1.667, 16.874], [1.503, 8.511, 18.691], [0.636, 8.562, 23.001], [4.468, 6.818, 22.526], [5.625, 5.012, 20.935], [5.556, 6.392, 18.729], [1.778, 5.585, 17.105], [3.997, 9.824, 17.032], [8.057, 1.897, 13.323], [6.879, 4.912, 19.18], [0.637, 1.562, 23.0], [7.327, 1.565, 24.531], [8.442, 8.564, 20.416], [7.849, 5.364, 17.518], [9.677, 10.179, 20.375], [4.375, 3.139, 20.438], [2.072, 8.564, 24.532], [3.235, 4.634, 19.897], [6.996, 6.815, 22.722], [1.749, 10.313, 22.715], [1.59, 5.266, 19.018], [2.612, 7.051, 19.61], [0.238, 3.672, 18.603], [9.765, 5.068, 24.477], [4.431, 10.434, 20.351], [9.767, 8.564, 24.472], [8.473, 6.814, 24.105], [4.467, 3.321, 22.526], [9.72, 6.817, 22.516], [7.325, 5.065, 24.535], [3.217, 3.312, 24.11], [8.473, 10.314, 24.102], [5.884, 1.565, 23.01], [9.723, 10.316, 22.516], [3.219, 10.312, 24.108], [8.38, 0.492, 19.13], [9.722, 3.484, 20.38], [5.285, 9.322, 15.609], [4.464, 6.706, 20.311], [3.219, 6.812, 24.11], [5.885, 8.566, 23.01], [6.803, 1.59, 18.703], [5.845, 1.48, 20.775], [5.486, 3.077, 15.089], [8.544, 3.88, 13.22], [5.731, 7.994, 13.731], [6.587, 1.041, 14.869], [0.277, 10.104, 18.598], [8.629, 4.183, 15.118], [0.088, 6.879, 18.718], [9.802, 0.608, 12.702], [6.707, 4.655, 13.124], [10.3, 7.732, 15.52], [5.571, 3.316, 18.755], [4.65, 6.244, 14.613], [9.91, 1.457, 17.402], [3.129, 0.709, 15.961], [6.446, 5.053, 15.673], [7.84, 7.188, 14.667], [10.452, 1.618, 20.799], [2.346, 6.85, 15.118], [4.405, 9.698, 12.381], [5.308, 0.213, 18.397], [4.713, 3.637, 13.044], [9.915, 5.61, 16.473]]}, "structure_after_r2SCAN": {"cell_angstrom": [10.5, 10.5, 30.0], "elements": "O Si O O Si Si O O O O O Si O Si O Si O O Si O O O O Si Si O Si O Si O Si O O O Si Si O O Si O O O Si O Si O Si Si Si O O O Si Si O O O Si O O O O O O O Si O O O O O O O O O Hf Hf O O O O O O O O Hf O O O O O O O Hf O O O O O O Hf Hf O O O O Hf O Hf Hf O O O Hf Hf O O O O Hf O O O Hf O Hf O O O Hf Hf Hf O Hf O Hf O Hf Hf Hf Hf O O Hf Nd Nd O O O Nd O O O O Nd O Nd O O Nd O O Nd Nd", "tags": "10000011001001100010110110111100101010111001000100110000111000100000101021221112222212211222121221111221111112211112122111212222222222111122111111111111111111111111", "positions_angstrom": [[8.467, 9.447, 9.899], [5.124, 1.172, 6.487], [5.323, 3.706, 8.825], [8.865, 1.651, 6.19], [7.66, 2.62, 6.709], [10.136, 1.412, 7.16], [5.188, 1.506, 12.847], [4.124, 0.593, 10.371], [8.237, 4.099, 6.456], [4.528, 6.225, 8.831], [7.856, 7.596, 11.645], [8.641, 9.618, 8.317], [7.549, 8.554, 5.465], [2.764, 9.544, 12.475], [2.657, 8.124, 13.182], [0.167, 6.698, 8.851], [8.772, 8.165, 7.615], [3.753, 8.69, 9.292], [3.049, 10.106, 9.696], [9.89, 0.076, 8.039], [0.31, 4.108, 10.379], [2.006, 0.217, 13.398], [0.75, 8.021, 8.055], [9.411, 7.001, 11.769], [9.053, 8.197, 14.4], [2.434, 0.303, 8.351], [7.28, 8.807, 10.762], [9.371, 5.501, 12.246], [1.869, 3.745, 10.739], [3.23, 4.394, 10.17], [5.025, 7.752, 8.876], [9.002, 6.321, 5.647], [6.187, 1.766, 10.541], [10.246, 2.674, 8.189], [2.001, 1.108, 14.8], [6.013, 2.256, 9.022], [8.57, 9.758, 14.334], [3.163, 4.462, 7.428], [10.537, 2.544, 9.82], [2.236, 4.03, 12.313], [6.632, 9.971, 11.674], [3.552, 1.296, 6.107], [1.809, 5.321, 7.126], [9.921, 8.058, 12.919], [9.44, 5.14, 6.675], [1.423, 5.681, 8.678], [2.34, 0.419, 6.741], [1.283, 3.668, 13.622], [8.935, 7.883, 6.006], [7.305, 10.165, 7.592], [2.066, 9.725, 10.981], [2.361, 2.664, 14.384], [4.047, 4.688, 8.82], [1.264, 8.144, 6.506], [5.156, 1.198, 8.125], [0.493, 4.634, 6.405], [6.156, 8.021, 9.951], [5.322, 0.598, 11.502], [9.593, 1.623, 10.676], [9.471, 5.82, 8.152], [0.996, 1.225, 6.335], [10.416, 8.448, 5.602], [10.51, 2.872, 13.109], [2.024, 6.709, 6.259], [6.22, 2.295, 5.997], [6.49, 9.203, 6.544], [7.465, 2.416, 8.313], [5.609, 8.139, 7.4], [10.227, 7.148, 10.347], [2.268, 9.375, 6.218], [1.667, 2.211, 10.2], [5.518, 10.246, 5.81], [4.66, 4.974, 24.285], [8.219, 2.987, 19.151], [7.145, 10.223, 22.517], [8.62, 3.224, 23.904], [9.662, 6.888, 20.277], [5.327, 8.448, 20.61], [0.609, 5.026, 20.66], [1.895, 3.22, 22.518], [4.662, 8.472, 24.281], [7.142, 3.224, 22.521], [9.867, 3.232, 22.317], [4.663, 1.473, 24.282], [3.384, 1.474, 20.222], [6.03, 4.974, 22.812], [4.62, 10.225, 22.324], [0.684, 8.474, 20.608], [0.484, 1.042, 15.315], [1.895, 6.72, 22.52], [2.22, 1.468, 24.332], [9.915, 1.475, 24.27], [8.542, 5.232, 20.248], [0.781, 4.971, 22.803], [3.226, 9.554, 18.858], [7.474, 8.474, 24.332], [2.22, 4.968, 24.333], [2.597, 8.393, 16.682], [1.015, 4.997, 14.439], [7.767, 1.563, 16.715], [1.613, 8.413, 18.491], [0.784, 8.469, 22.801], [4.616, 6.726, 22.326], [5.769, 4.928, 20.739], [5.652, 6.276, 18.515], [1.886, 5.518, 16.926], [4.055, 9.789, 16.852], [8.076, 1.896, 13.259], [7.018, 4.81, 18.982], [0.785, 1.47, 22.8], [7.475, 1.472, 24.331], [8.577, 8.46, 20.238], [7.961, 5.335, 17.355], [9.805, 10.08, 20.183], [4.513, 3.05, 20.245], [2.22, 8.471, 24.332], [3.371, 4.543, 19.707], [7.144, 6.723, 22.522], [1.897, 10.221, 22.515], [1.728, 5.17, 18.82], [2.735, 6.953, 19.404], [0.348, 3.566, 18.395], [9.913, 4.976, 24.277], [4.558, 10.34, 20.143], [9.915, 8.472, 24.272], [8.621, 6.722, 23.905], [4.615, 3.229, 22.326], [9.868, 6.724, 22.316], [7.473, 4.973, 24.335], [3.366, 3.219, 23.91], [8.621, 10.222, 23.902], [6.032, 1.473, 22.81], [9.871, 10.224, 22.316], [3.367, 10.219, 23.908], [8.477, 0.41, 19.007], [9.849, 3.402, 20.188], [5.328, 9.392, 15.392], [4.59, 6.605, 20.099], [3.367, 6.719, 23.91], [6.033, 8.474, 22.81], [6.915, 1.496, 18.51], [5.977, 1.388, 20.592], [5.583, 3.114, 15.125], [8.528, 3.876, 13.086], [5.641, 8.012, 13.587], [6.643, 1.048, 14.756], [0.385, 10.013, 18.413], [8.681, 4.277, 14.954], [0.203, 6.767, 18.522], [9.829, 0.614, 12.753], [6.686, 4.626, 13.035], [10.168, 7.672, 15.466], [5.71, 3.221, 18.58], [4.617, 6.18, 14.469], [9.992, 1.417, 17.345], [3.102, 0.693, 15.9], [6.574, 5.14, 15.496], [7.691, 7.268, 14.512], [10.585, 1.532, 20.596], [2.424, 6.777, 14.984], [4.38, 9.742, 12.374], [5.405, 0.139, 18.199], [4.671, 3.651, 13.182], [10.019, 5.573, 16.342]]}, "notes_on_the_results": {"known_limit": "Where our DFT code holds a lanthanide's 4f shell in the core, it uses pslibrary's PAW files with an added f projector. That projector was set by agreement with VASP, so a repeat in VASP isn't wholly independent. "}, "run_times": ["melt and quench of 2 cells with the learned potential PET-MAD, 64 runs (164 atoms): 2,869 to 5,592 s each on 4 vCPUs (AMD EPYC, Intel Xeon).", "r²SCAN relaxation in our DFT code, 127 runs (164 atoms): 146 to 1,504 s each on 16 vCPUs (AMD EPYC, Intel Xeon).", "HSE06 single point in our DFT code, 4 runs (164 atoms): 504 to 680 s each on 16 vCPUs (AMD EPYC, Intel Xeon)."]}